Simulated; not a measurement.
{"material": "I4/mmm MoSi₂(001) on Cmcm HfSi₂(010)", "family": "joints between two conductors", "design": {"substrate": "HfSi2", "film": "MoSi2", "fit": 1}, "method": "One abrupt interface between two stoichiometric slabs in vacuum, at 0 K, with the film strained to the substrate. Indices are on the axes of each space group's standard setting. Each crystal was relaxed beforehand in r²SCAN+rVV10 in VASP. The learned potential PET-MAD ranked its faces and endings, and with D3 chose the arrangement, and but for magnetic metals and some other magnets set the film's thinning and inner displacements and each slab's far face, which DFT holds as they are. r²SCAN+rVV10 in our DFT code (PAW, 480 eV, dipole correction) relaxed up to 6 Å on each side of the interface, and the same atoms of each slab alone, for up to three pairs of endings. The values are those of the pair with the highest work of separation less the cost of its two cuts, which is the potential's less what the bare slabs gain in DFT. That pair's bare substrate is then looked up in a table, made once beforehand, of the slabs that this library's calculations relaxed for the same cut of that face. The lowest in the same cell and on the same k-mesh is taken, unless one on another mesh, or in a smaller cell that tiles this one, is clearly lower. Any with more paired anions is passed over. The table's slab is run as it stands, in this cell and on this k-mesh, and here it's 0.36 J/m² lower than the search's own. So the work of separation, the substrate's bare levels and the contact potential are that slab's. The bare film is the search's own, and may not be its lowest.", "check_against_measurements": {"summary": "The works were compared with published values for 30 pairs. The 6 pairs of solid elements, whose values rest on estimated surface energies, were 0.27 J/m² off (root mean square), but the 24 of a metal on a carbide, nitride or boride, mostly measured as liquid drops and then raised by 28% (the median by which the solid metals' calculated surface energies exceed their liquids' measured surface tensions), were 1.3 J/m² too high on average, and their differences hardly beat predicting none (1.15 against 1.26 J/m²). The work functions of 41 faces, nearly all of elements, were 0.31 eV off, and 0.11 eV too low on average. Works between other compounds, and the distance, are unchecked. About a fifth of the library was added after this comparison: most of its magnets, ordered alloys and semimetals, every crystal of over 24 atoms, and those with Pr, Nd or a noble gas.", "properties": {"work of separation": {"bar": "missed, with an error in a change of 1.18 J/m², against a bar of 0.45 and 1.44 for predicting no change", "least_change_taken_as_resolved": "1.45 J/m²"}, "contact potential": {"bar": "missed, with an error in a change of 0.41 eV, against a bar of 0.30 and 0.82 for predicting no change", "least_change_taken_as_resolved": "0.45 eV"}}}, "warnings": ["Nothing tests how far the two crystals would react in time, or whether this interface could be grown. Other faces, endings or oxygen contents can give very different values."], "caution": "Some of these results are doubtful; see the notes after them.", "substrate": {"formula": "HfSi2", "space_group": "Cmcm", "lattice_lengths_A": [3.649, 14.542, 3.638], "face": "(010)", "cells_in_the_ending": 1, "outer_planes_before_relaxing": "Hf, Si at 0.8 Å, Si at 2.3 Å", "on_the_relaxed_bare_face": "each element's outermost atom lies at a depth of 0.0 Å for Si and 0.8 Å for Hf", "bare_work_function_eV": 4.49}, "film": {"formula": "MoSi2", "space_group": "I4/mmm", "lattice_lengths_A": [3.198, 3.198, 7.817], "face": "(001)", "cells_in_the_ending": 1, "outer_planes_before_relaxing": "Si, Mo at 1.3 Å, Si at 2.6 Å", "on_the_relaxed_bare_face": "each element's outermost atom lies at a depth of 0.0 Å for Si and 1.2 Å for Mo", "note": "The lattice lengths are the unstrained crystal's, and the bare levels the strained film's.", "bare_work_function_eV": 4.63}, "fit": "5 cells of MoSi₂(001) on 4 of HfSi₂(010), with [2-10] along [001], in 53.1 Å² and 93 atoms; the film is strained by +2.1% and +1.8% in the plane and −0.3% along its normal", "values": {"work_of_separation_J_per_m2": 3.01, "shortest_distance_across_A": 2.49, "contact_potential_eV": 0.14}, "standard_errors": {}, "definitions": {"work_of_separation_J_per_m2": "The energy to part the interface into two relaxed slabs, with the film still strained.", "shortest_distance_across_A": "The shortest distance between an atom of the substrate and one of the film.", "contact_potential_eV": "The film's work function less the substrate's, on the bare faces that join."}, "search": ["the learned potential PET-MAD, with D3's dispersion, relaxed 30 placings of 3 pairs of endings, and has a work of separation of 3.37 J/m² for this one, against its own bare slabs", "HfSi₂ ends, before relaxing and in one cell of its face, in Hf, Si at 0.8 Å, Si at 2.3 Å", "MoSi₂ ends, before relaxing and in one cell of its face, in Si, Mo at 1.3 Å, Si at 2.6 Å"], "other_endings": ["with HfSi₂ ending in Si, Hf at 0.8 Å, Si₂ at 2.9 Å, the search's own cells rank 0.35 J/m² behind in the same DFT, and that pair was taken no further", "with HfSi₂ ending in Si₂, Hf at 2.1 Å, Si at 2.9 Å, the search's own cells rank 0.85 J/m² behind in the same DFT, and that pair was taken no further"], "bonding": "shortest distance across 2.49 Å (Si–Hf, the film's atom first); contacts within 1.17 times their covalent radii and 0.7 Å of both atoms' shortest: Si–Hf 15.1 per nm² at 2.49–3.11 Å, Mo–Hf 3.8 per nm² at 3.28–3.29 Å", "structure": {"cell_A": [[7.276, 0.0, 0.0], [0.0, 7.299, 0.0], [0.0, 0.0, 38.4]], "symbols": "Si Si Hf Si Si Hf Si Si Hf Si Si Hf Si Si Hf Si Si Hf Si Si Hf Si Si Hf Si Si Hf Si Si Hf Si Si Hf Si Si Hf Si Si Hf Si Si Hf Si Si Hf Si Si Hf Si Mo Si Si Mo Si Si Mo Si Si Mo Si Si Mo Si Si Mo Si Si Mo Si Si Mo Si Si Mo Si Si Mo Si Si Mo Si Si Mo Si Si Mo Si Si Mo Si Si Mo Si", "substrate_atoms": 48, "positions_from_the_learned_potential_A": [[0.91, 1.82, 7.0], [2.73, 0.0, 7.0], [2.73, 1.82, 9.15], [0.91, 7.3, 9.81], [2.73, 3.65, 11.39], [0.91, 1.82, 12.15], [0.91, 3.65, 14.25], [2.73, 1.82, 14.25], [2.73, 3.66, 16.32], [0.91, 1.82, 17.08], [2.77, 1.92, 18.66], [1.08, 0.07, 19.23], [0.91, 5.47, 7.0], [2.73, 3.65, 7.0], [2.73, 5.47, 9.15], [0.91, 3.65, 9.81], [2.73, 7.3, 11.39], [0.91, 5.47, 12.15], [0.91, 7.3, 14.25], [2.73, 5.47, 14.25], [2.74, 0.0, 16.34], [0.91, 5.48, 17.1], [2.69, 5.39, 18.69], [0.75, 3.58, 19.21], [4.54, 1.82, 7.0], [6.37, 0.0, 7.0], [6.37, 1.82, 9.15], [4.55, 7.3, 9.81], [6.37, 3.65, 11.39], [4.55, 1.82, 12.15], [4.55, 3.65, 14.25], [6.37, 1.82, 14.25], [6.35, 3.65, 16.34], [4.55, 1.82, 17.12], [6.33, 1.72, 18.66], [4.48, 7.25, 19.34], [4.54, 5.47, 7.0], [6.37, 3.65, 7.0], [6.37, 5.47, 9.15], [4.55, 3.65, 9.81], [6.37, 7.3, 11.39], [4.55, 5.47, 12.15], [4.55, 7.3, 14.25], [6.37, 5.47, 14.25], [6.36, 7.29, 16.32], [4.55, 5.47, 17.15], [6.41, 5.56, 18.69], [4.62, 3.7, 19.34], [5.99, 2.54, 31.4], [6.72, 4.73, 30.2], [5.99, 2.54, 28.93], [5.26, 0.35, 27.64], [5.99, 2.54, 26.38], [6.72, 4.73, 25.09], [6.0, 2.52, 23.8], [6.72, 4.68, 22.56], [5.99, 2.38, 21.25], [0.17, 6.92, 31.4], [0.9, 1.81, 30.2], [0.17, 6.92, 28.93], [6.71, 4.73, 27.64], [0.17, 6.92, 26.38], [0.89, 1.81, 25.08], [0.16, 6.92, 23.8], [0.89, 1.81, 22.47], [7.15, 6.82, 21.35], [3.08, 1.08, 31.4], [3.81, 3.27, 30.2], [3.08, 1.08, 28.93], [2.35, 6.19, 27.64], [3.08, 1.08, 26.38], [3.81, 3.27, 25.1], [3.07, 1.1, 23.8], [3.86, 3.27, 22.57], [3.07, 1.23, 21.25], [4.54, 5.46, 31.4], [5.26, 0.35, 30.2], [4.54, 5.46, 28.93], [3.8, 3.27, 27.64], [4.53, 5.46, 26.38], [5.25, 0.35, 25.1], [4.53, 5.46, 23.83], [5.2, 0.35, 22.56], [4.53, 5.46, 21.37], [1.63, 4.0, 31.4], [2.35, 6.19, 30.2], [1.62, 4.0, 28.93], [0.89, 1.81, 27.64], [1.62, 4.0, 26.38], [2.34, 6.2, 25.09], [1.63, 4.0, 23.8], [2.34, 6.24, 22.57], [1.91, 4.11, 21.35]], "relaxed_positions_A": [[0.91, 1.82, 7.0], [2.73, 0.0, 7.0], [2.73, 1.82, 9.15], [0.91, 7.3, 9.81], [2.73, 3.65, 11.39], [0.91, 1.82, 12.15], [0.91, 3.65, 14.25], [2.73, 1.82, 14.25], [2.74, 3.67, 16.34], [0.91, 1.82, 17.08], [2.77, 1.91, 18.67], [1.04, 0.1, 19.25], [0.91, 5.47, 7.0], [2.73, 3.65, 7.0], [2.73, 5.47, 9.15], [0.91, 3.65, 9.81], [2.73, 7.3, 11.39], [0.91, 5.47, 12.15], [0.91, 7.3, 14.25], [2.73, 5.47, 14.25], [2.74, -0.01, 16.36], [0.91, 5.47, 17.18], [2.69, 5.41, 18.83], [0.77, 3.55, 19.25], [4.54, 1.82, 7.0], [6.37, 0.0, 7.0], [6.37, 1.82, 9.15], [4.55, 7.3, 9.81], [6.37, 3.65, 11.39], [4.55, 1.82, 12.15], [4.55, 3.65, 14.25], [6.37, 1.82, 14.25], [6.35, 3.66, 16.36], [4.55, 1.82, 17.1], [6.32, 1.74, 18.67], [4.5, 7.28, 19.4], [4.54, 5.47, 7.0], [6.37, 3.65, 7.0], [6.37, 5.47, 9.15], [4.55, 3.65, 9.81], [6.37, 7.3, 11.39], [4.55, 5.47, 12.15], [4.55, 7.3, 14.25], [6.37, 5.47, 14.25], [6.36, 7.28, 16.34], [4.55, 5.47, 17.23], [6.41, 5.53, 18.83], [4.6, 3.67, 19.4], [6.0, 2.54, 31.46], [6.72, 4.73, 30.25], [6.0, 2.54, 28.99], [5.26, 0.35, 27.7], [5.99, 2.54, 26.43], [6.72, 4.73, 25.14], [6.0, 2.51, 23.83], [6.74, 4.67, 22.57], [6.0, 2.35, 21.25], [0.18, 6.92, 31.46], [0.9, 1.81, 30.25], [0.18, 6.92, 28.99], [6.72, 4.73, 27.7], [0.17, 6.92, 26.43], [0.9, 1.81, 25.14], [0.16, 6.91, 23.84], [0.9, 1.81, 22.47], [7.18, 6.82, 21.4], [3.09, 1.08, 31.46], [3.81, 3.27, 30.25], [3.09, 1.08, 28.99], [2.35, 6.19, 27.7], [3.08, 1.08, 26.43], [3.81, 3.28, 25.16], [3.07, 1.11, 23.83], [3.87, 3.28, 22.59], [3.07, 1.28, 21.25], [4.54, 5.46, 31.46], [5.27, 0.35, 30.25], [4.54, 5.46, 28.99], [3.81, 3.27, 27.7], [4.54, 5.46, 26.43], [5.26, 0.35, 25.16], [4.54, 5.46, 23.86], [5.21, 0.35, 22.58], [4.54, 5.47, 21.41], [1.63, 4.0, 31.46], [2.36, 6.19, 30.25], [1.63, 4.0, 28.99], [0.9, 1.81, 27.7], [1.63, 4.0, 26.43], [2.35, 6.2, 25.14], [1.64, 4.01, 23.84], [2.33, 6.26, 22.58], [1.9, 4.11, 21.4]], "largest_force_eV_per_A": 0.025}, "notes_on_the_results": {"warnings": ["Alone, the slab of HfSi₂ has rearranged, moving an atom of Si by 1.4 Å. Its bare levels are that slab's, and the work is measured against it.", "The method joins the film to the table's slab again only where under 0.5 J/m² of work is left, so this joined cell is the search's own, and may not be the lowest. A lower one would have a higher work, and could have another line-up and dipole.", "The comparison with measurements had each search's own bare slabs and joined cell, so it doesn't test a work that is found this way."]}, "run_times": ["structure search with the learned potential PET-MAD and D3 (93 atoms): 161 s on 16 vCPUs (AMD EPYC).", "r²SCAN+rVV10 relaxation of a slab in our DFT code, 7 runs (45 to 93 atoms): 33 to 115 s each on 16 vCPUs (AMD EPYC, Intel Xeon).", "r²SCAN+rVV10 single point of a slab in our DFT code, 7 runs (45 to 93 atoms): 41 to 269 s each on 16 vCPUs (AMD EPYC).", "r²SCAN+rVV10 single point of the table's slab in our DFT code (48 atoms): 57 s on 16 vCPUs (AMD EPYC)."]}